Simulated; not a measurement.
{"molecule": "In(EtCp)Me", "what": "The cross section and rate for the ionisation of (ethylcyclopentadienyl)(methyl)indium by electrons, with its polarisability, in the gas", "formula": "C8H12In", "ligands": {"EtCp": "ethylcyclopentadienyl", "Me": "methyl"}, "about": "Each species is calculated as one molecule in vacuum, in its lowest form found. Molecules are chosen to fill series, and some have never been made.", "series": ["The ions of M(EtCp)Me, in the gas", "The ions of InMeX, in the gas", "The ions of In(EtCp)Meₙ, in the gas"], "method": {"structure": "The lowest form found of the neutral, a doublet, from starts that the learned potential OrbMol-v2 proposed. It was relaxed in ωB97X-D3(BJ), in PySCF.", "cross_section": "The binary-encounter-Bethe (BEB) model of Kim and Rudd (Phys. Rev. A 50, 3954), a formula with no fitted constant, on the binding and kinetic energies of Hartree–Fock orbitals from PySCF 2.15.1. Those are in def2-TZVP. The level with the largest share (95%) of the orbital that ωB97X-D3(BJ)'s ion lacks is moved to ωB97M-V's vertical ionisation energy, as is any that lies above that, and the others keep Hartree–Fock's energies, which are often too deep. The rates depend strongly on those levels, so they're rougher than the peak. It's the total over all the ions that a collision gives, but leaves out excitation followed by autoionisation. Orbitals of like energies are listed together. Atoms beyond Ne have that basis uncontracted, and SBKJC core potentials, after Huo and Kim (Chem. Phys. Lett. 319, 576). Ionisation from those cores is left out.", "on_G₀W₀'s_levels": "The same sum, on ωB97X-D3(BJ)'s orbitals in that basis, with their binding energies from PySCF's G₀W₀ (density-fitted, by analytic continuation), and with no level moved. Each estimates a band of the photoelectron spectrum, without spin–orbit coupling, though beyond about 20 eV a real band often breaks up into satellites. Levels that DFT puts deeper than 40 eV only keep DFT's energies, and are marked so. A level's make-up is Löwdin's, in the free atoms' orbitals. Each spin has levels of its own, which only roughly stand for the ion's multiplets.", "dipole_and_polarisability": "ωB97M-V without its VV10 term, in PySCF, with all electrons in x2c-TZVPPall and diffuse functions. The polarisability is the electronic part alone, from the dipole in small static fields."}, "checks_against_measurements": ["On 13 measured peak cross sections of main-group molecules (etchants, CO2 and halides of Si, Ga, Ge and Sn), BEB on Hartree–Fock's levels is off by a mean of 1.54 Å² (20.6%), and it misses the limits that were set beforehand (20% in values, 50% in their differences, and 85% of those with the right sign). Its mean signed error is -9.8%, and its largest is 3.71 Å². Its differences between related molecules are 38% off, and 10 of the 11 that are clearly not zero have the right sign. On those 13, BEB on G₀W₀'s levels is off by 22.7%, and misses the limits too. On 7 more (alcohols, oxides of nitrogen and C2H2), which are too few to judge, the two are off by 12.5% and 20.6%, or 16.1% and 19.5% with a rough value for SiMe4.", "The rates, and the cross sections away from the peak, aren't checked.", "On 240 measured photoelectron bands up to 20 eV, of 50 small closed-shell molecules with no metal (matched in order), G₀W₀ is off by a mean of 0.24 eV (1.6%) and at most 1.0 eV, which passes the limit of 3% that was set beforehand. On 58 measured first bands of closed shells, many with heavy atoms, G₀W₀ is off by a mean of 0.15 eV (1.3%) and at most 0.5 eV, which passes the limit of 3% that was set beforehand. Radicals' aren't checked.", "On 16 measured polarisabilities (of hydrides, halides, three metallocenes and OsO4), ωB97M-V is off by a mean of 0.31 Å³ (3.6%), which passes the limit of 6% that was set beforehand, as do its trends. It had no case like this one, so this counts as unchecked."], "vertical_ionisation_energy_eV": {"ωB97M-V": 6.42, "PBE0-D3(BJ)": 6.31, "r²SCAN-D4": 6.34, "B2GP-PLYP-D3(BJ)": 6.26}, "Hartree–Fock_orbitals_[binding_eV,kinetic_eV,electrons]": [[6.7, 27.7, 1, "moved to the ionisation energy"], [8.1, 29.5, 1], [8.4, 27.9, 2], [9.1, 25.9, 1], [10.0, 25.6, 1], [11.7, 28.7, 1], [12.9, 32.4, 2], [13.2, 35.4, 2], [13.8, 31.7, 2], [14.3, 33.8, 4], [14.7, 33.0, 2], [14.8, 27.0, 4], [15.0, 26.6, 2], [16.1, 26.2, 2], [16.5, 25.6, 2], [18.2, 29.6, 2], [19.5, 33.1, 2], [20.0, 34.7, 2], [22.9, 36.5, 2], [24.1, 37.9, 1], [24.8, 43.5, 1], [25.6, 45.7, 4], [27.5, 118.6, 9], [27.7, 109.1, 1], [28.5, 39.9, 2], [31.7, 38.2, 2], [96.9, 89.6, 6], [144.2, 59.7, 2], [305.4, 435.9, 16]], "BEB_cross_section_Å²": {"8 eV": 0.333, "10 eV": 1.39, "12 eV": 2.7, "15 eV": 4.88, "20 eV": 9.75, "30 eV": 16.7, "50 eV": 22.6, "70 eV": 23.7, "100 eV": 22.9, "200 eV": 18.2, "500 eV": 10.7, "1000 eV": 6.55}, "its_peak": {"eV": 72, "Å²": 23.7}, "BEB_rate_coefficient_for_Maxwellian_electrons_m³_per_s": {"kT = 2 eV": {"value": 1.6e-15, "with_the_methods'_highest_and_lowest_ionisation_energies": [1.6e-15, 1.7e-15]}, "kT = 3 eV": {"value": 8.5e-15, "with_the_methods'_highest_and_lowest_ionisation_energies": [8.5e-15, 8.8e-15]}, "kT = 5 eV": {"value": 4.1e-14, "with_the_methods'_highest_and_lowest_ionisation_energies": [4.1e-14, 4.2e-14]}, "kT = 10 eV": {"value": 1.8e-13, "with_the_methods'_highest_and_lowest_ionisation_energies": [1.8e-13, 1.8e-13]}}, "on_G₀W₀'s_levels": {"G₀W₀_levels_[binding_eV,kinetic_eV,electrons,make-up]": [[6.5, 30.2, 1, "46% C 2p, 26% In 5s"], [8.1, 31.1, 1, "86% C 2p"], [8.3, 30.0, 2, "91% C 2p"], [8.7, 29.3, 1, "74% C 2p"], [10.0, 27.4, 1, "62% C 2p, 28% In 5s"], [10.8, 29.2, 1, "68% C 2p, 20% In 5s"], [12.0, 34.9, 4, "67% C 2p, 31% H 1s"], [12.7, 34.5, 2, "78% C 2p"], [13.1, 34.0, 5, "72% C 2p, 24% H 1s"], [13.2, 35.2, 1, "70% C 2p, 27% H 1s"], [13.8, 27.3, 6, "63% C 2p, 31% H 1s"], [14.5, 25.5, 2, "75% C 2p"], [15.3, 26.4, 2, "62% C 2p, 32% H 1s"], [16.4, 30.9, 2, "65% C 2p, 21% H 1s"], [17.3, 32.9, 2, "52% C 2p, 25% H 1s"], [17.6, 35.3, 2, "53% C 2p, 22% C 2s"], [20.1, 37.7, 2, "38% C 2s, 31% C 2p"], [21.4, 46.3, 2, "44% C 2s, 35% H 1s"], [21.9, 51.1, 4, "47% C 2s, 26% C 2p"], [23.7, 113.6, 10, "92% In 4d"], [24.5, 38.5, 2, "57% C 2s"], [26.5, 38.7, 2, "64% C 2s, 23% C 2p"], [84.6, 89.9, 6, "100% In 4p", "DFT's"], [127.8, 60.5, 2, "99% In 4s", "DFT's"], [279.4, 435.5, 16, "99% C 1s", "DFT's"]], "BEB_cross_section_Å²": {"8 eV": 0.287, "10 eV": 1.38, "12 eV": 2.73, "15 eV": 5.74, "20 eV": 11.4, "30 eV": 19.5, "50 eV": 25.7, "70 eV": 26.8, "100 eV": 25.8, "200 eV": 20.3, "500 eV": 11.9, "1000 eV": 7.25}, "its_peak": {"eV": 70, "Å²": 26.8}, "BEB_rate_coefficient_for_Maxwellian_electrons_m³_per_s": {"kT = 2 eV": 1.7e-15, "kT = 3 eV": 9.3e-15, "kT = 5 eV": 4.7e-14, "kT = 10 eV": 2.1e-13}, "agreement": "Its first level, at 6.51 eV, is 1% above ωB97M-V's vertical ionisation energy. Its peak is 13% above that on Hartree–Fock's levels, and its rate at kT = 3 eV is 9% above theirs."}, "in_ωB97M-V": {"dipole_moment_D": 0.87, "mean_polarisability_Å³": 21.6}, "atoms_in_ωB97X-D3(BJ)_Å": "In 0.000 0.000 0.000; C -0.112 1.562 -2.038; C 1.131 0.851 -1.984; C 1.606 -0.197 -2.956; C 2.314 0.417 -4.170; C 1.900 1.446 -0.930; C 1.161 2.540 -0.401; C -0.070 2.611 -1.079; H -0.908 1.376 -2.763; H 0.747 -0.801 -3.295; H 2.290 -0.893 -2.442; H 2.654 -0.363 -4.870; H 1.639 1.096 -4.714; H 3.192 1.004 -3.856; H 2.917 1.157 -0.659; H 1.477 3.180 0.424; H -0.877 3.315 -0.872; C -0.952 0.935 1.763; H -1.768 1.579 1.408; H -1.339 0.143 2.419; H -0.193 1.535 2.283", "run_times": ["ωB97X-D3(BJ) relaxations of a neutral species, with its vibrations, and its single points in four functionals and with spin–orbit coupling, and its ions at that structure, its Hartree–Fock orbitals and its dipole in small fields, in PySCF (21 atoms): 1,690 s on 8 vCPUs (AMD EPYC).", "ωB97X-D3(BJ) single points of a neutral and its cation, with the neutral's Hartree–Fock orbitals and G0W0 levels, in PySCF (21 atoms): 527 s on 8 vCPUs (Intel Xeon)."]}